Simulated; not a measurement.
{"formula": "K2CdZn2Te4", "space_group": "C2/m", "property": "orbital make-up of the electronic states", "method": {"name": "r²SCAN+rVV10, with Löwdin's projections of the states", "program": "our DFT code", "known_error": "In our tests on 61 crystals, our DFT code and VASP agreed within 0.05 eV on a centre and 1 point on a share nine times in ten, but another choice of orbitals often changes a share by 10 to 60% of itself, and typically moves a centre by 0.1 eV, or by 0.3 for an early metal's d and 0.7 for a metal's p."}, "notes": ["Our DFT code projects the states on free atoms' orbitals, made orthogonal by Löwdin's method, and our own script averages over energy, so counts and shares are approximate.", "A shell's centre is the mean energy of the middle 80% of its filled states, over all its element's atoms, and its marks are the means around their 10% and 90% points. Its count includes its share of the bonds, so a formally empty shell has one too.", "In our tests against measurement (in arXiv:1505.05245 and arXiv:2007.11150), r²SCAN put the d states of Zn and Cd 1.6 to 3.2 eV too high.", "Energies are from the valence-band top, and states are counted down to −17 eV. A shell may have gaps between its marks, so its centre is a mean and needn't be a level. Weight in a distant band can pull a mark far out, and the centre too.", "The shares of the highest filled and the lowest empty state are means over any states that are degenerate with them. Those within 0.3 eV can differ, since a flatter band nearby can outweigh that state.", "These states are calculated without spin–orbit coupling, which would split Te 5p.", "The remaining notes are on the crystal's structure and ground state.", "The gap in r²SCAN+rVV10 is typically 20 to 30% too narrow, by our tests."], "caution": "Some of these results are doubtful; see the notes after them.", "structure": {"cell": {"a": 16.901, "b": 4.277, "c": 8.184, "beta": 109.52}, "sites": [["K", "4i", 0.1246, 0, 0.5435], ["Cd", "2a", 0, 0, 0], ["Zn", "4i", 0.3261, 0, 0.0183], ["Te", "4i", 0.2114, 0, 0.1922], ["Te", "4i", 0.48, 0, 0.2323]], "relaxed_in": "r²SCAN+rVV10", "starting_structure": "a calculated one from the Alexandria database"}, "values": {"filled_shells": {"K 3p": {"electrons_per_atom": 6.0, "centre_eV": -14.48, "lower_mark_eV": -14.5, "upper_mark_eV": -14.4}, "Cd 4d": {"electrons_per_atom": 10.0, "centre_eV": -8.66, "lower_mark_eV": -8.8, "upper_mark_eV": -8.5}, "Zn 3d": {"electrons_per_atom": 10.0, "centre_eV": -7.2, "lower_mark_eV": -7.3, "upper_mark_eV": -7.1}, "Te 5s": {"electrons_per_atom": 1.9, "centre_eV": -10.96, "lower_mark_eV": -11.6, "upper_mark_eV": -8.0}, "Te 5p": {"electrons_per_atom": 5.1, "centre_eV": -2.27, "lower_mark_eV": -4.7, "upper_mark_eV": -0.8}}, "shares_within_0.3_eV_of_the_valence_band_top_percent": {"Te 5p": 94, "Cd 4d": 2, "the rest": 3}, "shares_within_0.3_eV_of_the_conduction_band_bottom_percent": {"Te 5p": 23, "Te 5s": 2, "the rest": 75}, "shares_of_the_highest_filled_state_percent": {"Te 5p": 94, "Cd 4d": 2, "the rest": 3}, "shares_of_the_lowest_empty_state_percent": {"Te 5p": 16, "Te 5s": 5, "the rest": 79}}, "ground_state": {"method": "r²SCAN+rVV10", "program": "our DFT code", "energy_above_hull_meV_per_atom": 31, "magnetic_order": "none"}, "notes_on_the_results": {"notes": ["The highest energy at which K 3p holds most of the states is −14.40 eV, and the next band begins 2.40 eV above that.", "The rest of the states lies in shells that aren't named, such as most elements' outer s, or in no orbital, as between the atoms. At the conduction-band bottom it is so large that the named shells are a poor description. Most metals' empty p shells aren't projected on, so their neighbours' counts and shares take in part of that weight."]}, "run_times": {"this_property": ["Our DFT code, r²SCAN+rVV10 single point with density of states (9 atoms, 144 k-points, 1,568-point k-mesh for the density of states): 61 s on 16 vCPUs (Intel Xeon)."]}}